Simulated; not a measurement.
{"formula": "Ce2H2IBr3", "space_group": "P3m1", "property": "electric field gradients and quadrupole couplings", "method": {"name": "r²SCAN+rVV10", "program": "dft", "known_error": "In our tests on 74 crystals, none a known magnet or with a U, 83 quadrupole couplings lay typically 10% from the measured ones, but small ones can be far off, and in four salts with nearly degenerate d orbitals Fe's Mössbauer splittings were mostly 1.6 to 3 times too large."}, "notes": ["The gradients are for atoms at rest. Vzz is the tensor's principal value of largest size. A coupling is the size of eQVzz/h, for the isotope's tabulated quadrupole moment Q (Stone, IAEA, INDC(NDS)-0833, 2021). A site's number counts its element's sites in the structure's order.", "Spin–orbit coupling is left out, which can move the gradients at and beside Ce and I. In our tests it moved some heavy elements' by next to nothing, and Bi's in Bi₂Se₃ by over half.", "The gradients are those of the magnetic state, whose order, uneven filling of the orbitals or slight distortion can give a site a gradient or an asymmetry that the structure's symmetry forbids. Where it makes a site's atoms differ, the largest is given. An NQR line leaves out the hyperfine field of that order, which would split it.", "Our tests had no ²H.", "The remaining notes are on the crystal's structure and ground state.", "r²SCAN leaves the 4f electron of trivalent Ce at the Fermi level, which can make an insulator a metal. A partly filled 4f shell has several states in r²SCAN, and a calculation can end in one that is up to 0.1 eV per atom above the lowest.", "Beside the open 4f shell of trivalent Ce, Eu or Yb, the gap in r²SCAN+rVV10 usually opens at the 4f levels, and was 4 to 8 times too narrow in our tests on five oxides.", "r²SCAN+rVV10 can choose the wrong magnetic order, or give one to a crystal that really has none."], "caution": "The crystal's structure or ground state is in some doubt; see the notes after the results.", "structure": {"cell": {"a": 4.068, "c": 14.344}, "sites": [["Ce", "1a", 0, 0, 0], ["Ce", "1a", 0, 0, 0.4831], ["H", "1b", "1/3", "2/3", 0.4832], ["H", "1c", "2/3", "1/3", 0.9974], ["I", "1b", "1/3", "2/3", 0.8461], ["Br", "1b", "1/3", "2/3", 0.1338], ["Br", "1c", "2/3", "1/3", 0.3486], ["Br", "1c", "2/3", "1/3", 0.6178]], "relaxed_in": "r²SCAN+rVV10", "starting_structure": "a calculated one from the Open Quantum Materials Database"}, "values": {"sites": {"Ce1": {"Vzz_1e21_V_per_m2": null}, "Ce2": {"Vzz_1e21_V_per_m2": null}, "H1": {"Vzz_1e21_V_per_m2": -0.38, "asymmetry": 0.0, "isotope": "2H", "quadrupole_coupling_size_MHz": 0.027, "highest_NQR_line_MHz": 0.02}, "H2": {"Vzz_1e21_V_per_m2": -0.39, "asymmetry": 0.0, "isotope": "2H", "quadrupole_coupling_size_MHz": 0.027, "highest_NQR_line_MHz": 0.02}, "I": {"Vzz_1e21_V_per_m2": 7.85, "asymmetry": 0.07, "isotope": "127I", "quadrupole_coupling_size_MHz": 131, "highest_NQR_line_MHz": 39.1}, "Br1": {"Vzz_1e21_V_per_m2": 2.31, "asymmetry": 0.16, "Vzz_axis": "along c", "isotope": "79Br", "quadrupole_coupling_size_MHz": 17.2, "highest_NQR_line_MHz": 8.65}, "Br2": {"Vzz_1e21_V_per_m2": 1.62, "asymmetry": 0.22, "Vzz_axis": "at 45° to the line to its nearest atom, an H", "isotope": "79Br", "quadrupole_coupling_size_MHz": 12.1, "highest_NQR_line_MHz": 6.08}, "Br3": {"Vzz_1e21_V_per_m2": 1.73, "asymmetry": 0.21, "Vzz_axis": "at 46° to the line to its nearest atom, an H", "isotope": "79Br", "quadrupole_coupling_size_MHz": 12.9, "highest_NQR_line_MHz": 6.49}}}, "ground_state": {"method": "r²SCAN+rVV10", "program": "dft", "energy_above_hull_meV_per_atom": 1, "magnetic_order": "antiferromagnetic", "kind_of_order_is_decided_in_this_method": false}, "notes_on_the_results": {"notes": ["In 10²¹ V/m², Vzz comes out as +7.59 (asymmetry 0.01) at Ce1 and +8.94 (asymmetry 0.01) at Ce2. That isn't given as a value, since the f shell may be partly filled, and this calculation can't be relied on for which of its orbitals are filled.", "By Löwdin's projections, Br1's p orbital along the axis of Vzz holds 1.76 electrons, and the two across it 1.78 each on average; Br2's p orbital along the axis of Vzz holds 1.77 electrons, and the two across it 1.78 each on average; Br3's p orbital along the axis of Vzz holds 1.77 electrons, and the two across it 1.78 each on average. These counts move charge from anions to cations, so they compare only between sites with like neighbours, and to about 0.03 electron. In our tests an imbalance of under 0.2 electron followed the gradient poorly.", "The remaining notes are on the crystal's structure and ground state.", "The magnetic order is undecided, since the states that were compared may fill their orbitals differently."]}, "run_times": {"this_property": ["r²SCAN+rVV10 single point with electric field gradients (32 atoms, 48 k-points, spin-polarised): 12 min on 16 vCPUs (AMD EPYC).", "r²SCAN+rVV10 single point (32 atoms, 48 k-points, spin-polarised): 12 min on 16 vCPUs (AMD EPYC).", "Together these used 6.4 vCPU-hours."]}}